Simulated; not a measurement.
{"material": "Sb on AlP(001)", "family": "semiconductors under one contact", "design": {"semiconductor": "AlP", "face": "(001)", "contact": "Sb"}, "name": "Sb on AlP(001)", "semiconductor": "AlP", "semiconductor_face": "(001)", "contact": "Sb", "contact_structure": "arsenic type", "contact_space_group": "R-3m", "spin": "none, so any magnetic order is left out", "terminating_element": null, "segregated_element": null, "method": "Periodic cells of alternating semiconductor and contact, each with two interfaces and its own orientation of the contact, which takes the strain. The learned potential PET-MAD chose each cell's endings and arrangement. Our DFT code then relaxed all but the semiconductor's middle in r²SCAN (PAW, 480 eV). A barrier joins r²SCAN's Fermi level to the bulk's HSE06 band edges through the electrostatic potential in that middle, with spin–orbit coupling in the valence edge. It and the interface energy are means of the cell's two interfaces. The interface energy is against the bulk semiconductor and the strained contact, whose strain energy is the learned potential's, at the chemical potentials given, which are in the middle of any range that is left free, and against the pure element for any added atoms. That with no reservoir has each cell at the potentials that favour it least, of those that the two crystals allow. A relaxation has settled once its forces are under 0.12 eV/Å and the next step promises under 0.03 eV, or once they are under 0.35 eV/Å and two steps have gained under 0.03 eV.", "check_against_measurements": {"summary": "The calculated electron barriers were compared with 84 published values, for cleanly laid metals and a few silicides on 16 semiconductors, and their difference between two semiconductors under one contact was 0.42 eV off (root mean square), or 0.38 eV without two partly finished cases. Diamond, SiC, GaN and ZnO were then set aside, as their barriers had been 0.6 to 1.2 eV off in separate checks of changing the contact, and on the other eleven it was 0.30 eV off, against 0.58 eV for predicting none, with barriers that were 0.16 eV too low on average, and nearly 0.4 eV on ZnS, ZnTe and CdTe. The difference between two contacts on one III–V crystal was worse than predicting none, and so was that between two nitrides or other such compounds on Si or Ge. On Ge, counting a later comparison, six of the seven contacts that were calculated under 0.35 eV measure 0.49 to 0.60. The ordered alloys, InAs, GaSb, AlSb, AlP, BP, BAs, BeTe, CdSe, the polar faces of CdS, compound contacts on any of these but Si and Ge, hole barriers, interface energies and the effect of changing the face are unchecked.", "properties": {"electron barrier": {"bar": "missed, with an error in a change of 0.42 eV, against a bar of 0.40 and 1.50 for predicting no change, once two partly finished cases are counted", "least_change_taken_as_resolved": "0.45 eV"}}, "failed": {"a barrier's change between two contacts on one III–V crystal": "an error in a change of 0.22 eV, against a bar of 0.40 and 0.17 for predicting no change", "a barrier's change between two nitrides or other such compounds on Si or Ge": "an error in a change of 0.36 eV, against a bar of 0.40 and 0.26 for predicting no change"}}, "notes": ["every interface is clean and at 0 K; the search lets the outer 3 to 4 Å of each crystal mix, which for a reactive metal can take up most or all of the contact, as that may be only 11 Å thick", "the search is short and can miss the lowest arrangement, and the barriers have no image lowering or band bending", "the k-mesh is shifted to leave out the zone's centre, so states at a band's very edge aren't sampled; a negative barrier means that the Fermi level lies in the band, and its size is rough", "VASP supplied the band edges' small steps from the k-mesh to the true extrema, and the spin–orbit shift"], "caution": "Some of these results are doubtful; see the notes after them.", "electron_barrier_eV": 0.64, "hole_barrier_eV": 1.61, "hse06_band_gap_eV": 2.26, "interface_energy_J_per_m2": 0.92, "interface_energy_with_no_reservoir_J_per_m2": 1.13, "values_are": "means over the cells", "cells_without_a_result": 0, "barrier_standard_error_eV": 0.17, "barrier_standard_error_is": "from the difference between a cell's two interfaces", "chemical_potentials_against_the_elements_eV": {"Al": -0.75, "P": -0.75, "Sb": 0.0}, "cells": [{"contact_face": "(10-11)", "contact_strains_percent": [6.5, -0.3], "area_angstrom2": 74.9, "formula": "Al45P40Sb36", "electron_barrier_eV": 0.9, "hole_barrier_eV": 1.36, "interface_energy_J_per_m2": 0.87, "k_mesh": [4, 4, 1], "largest_force_eV_per_angstrom": 0.045, "relaxation_settled": true, "thickest_mixed_layer_angstrom": 0.0, "contact_atoms": 36, "contact_atoms_over_3.6_angstrom_from_the_semiconductors": 27, "structure_from_the_learned_potential": {"lattice_angstrom": [[3.869, 7.738, 0.0], [-7.738, 3.869, 0.0], [-0.058, 3.567, 39.301]], "species": ["Sb", "Sb", "Sb", "Sb", "Sb", "Sb", "Sb", "Sb", "Al", "Al", "Al", "Al", "Al", "P", "P", "P", "P", "P", "Al", "Al", "Al", "Al", "Al", "P", "P", "P", "P", "P", "Al", "Al", "Al", "Al", "Al", "P", "P", "P", "P", "P", "Al", "Al", "Al", "Al", "Al", "P", "P", "P", "P", "P", "Al", "Al", "Al", "Al", "Al", "P", "P", "P", "P", "P", "Al", "Al", "Al", "Al", "Al", "P", "P", "P", "P", "P", "Al", "Al", "Al", "Al", "Al", "P", "P", "P", "P", "P", "Al", "Al", "Al", "Al", "Al", "P", "P", "P", "P", "P", "Al", "Al", "Al", "Al", "Al", "Sb", "Sb", "Sb", "Sb", "Sb", "Sb", "Sb", "Sb", "Sb", "Sb", "Sb", "Sb", "Sb", "Sb", "Sb", "Sb", "Sb", "Sb", "Sb", "Sb", "Sb", "Sb", "Sb", "Sb", "Sb", "Sb", "Sb", "Sb"], "cartesian_positions_angstrom": [[-1.211, 0.684, -15.411], [-1.411, 5.238, -15.288], [-1.616, 9.881, -15.049], [1.881, 4.152, -13.575], [-1.988, 3.253, -13.361], [-5.828, 4.563, -13.469], [-2.041, 7.593, -13.424], [1.972, 7.002, -13.104], [-0.002, 3.858, -11.699], [-3.94, 3.938, -11.712], [-4.022, 7.799, -11.649], [-0.101, 7.72, -11.642], [-3.708, 11.572, -11.609], [-3.886, 1.962, -10.333], [-3.866, 5.841, -10.296], [0.014, 1.936, -10.287], [-0.045, 5.784, -10.273], [-3.816, 9.667, -10.214], [-1.94, 1.943, -8.929], [-5.799, 5.807, -8.896], [1.923, 5.816, -8.904], [-1.952, 5.806, -8.877], [-1.893, 9.654, -8.857], [1.927, 7.752, -7.544], [1.934, 3.877, -7.535], [-5.793, 3.873, -7.525], [-1.948, 3.86, -7.535], [-1.924, 7.728, -7.502], [0.01, 7.737, -6.145], [-3.868, 3.869, -6.147], [-3.873, 7.741, -6.15], [-0.001, 0.002, -6.162], [-0.005, 3.869, -6.16], [0.0, 9.673, -4.788], [-3.869, 5.804, -4.788], [-3.869, 9.673, -4.788], [0.0, 1.935, -4.788], [0.0, 5.804, -4.788], [1.935, 5.804, -3.42], [-1.935, 1.935, -3.42], [-1.935, 5.804, -3.42], [-1.935, 9.673, -3.42], [-5.804, 5.804, -3.42], [1.935, 7.738, -2.052], [-1.935, 3.869, -2.052], [-1.935, 7.738, -2.052], [-5.804, 3.869, -2.052], [1.935, 3.869, -2.052], [-3.869, 7.738, -0.684], [0.0, 0.0, -0.684], [0.0, 3.869, -0.684], [0.0, 7.738, -0.684], [-3.869, 3.869, -0.684], [-3.869, 9.673, 0.684], [0.0, 1.935, 0.684], [0.0, 5.804, 0.684], [-3.869, 1.935, 0.684], [-3.869, 5.804, 0.684], [-1.935, 5.804, 2.052], [-1.935, 9.673, 2.052], [-5.804, 5.804, 2.052], [1.935, 5.804, 2.052], [-1.935, 1.935, 2.052], [-1.935, 7.738, 3.42], [-5.804, 3.869, 3.42], [1.935, 3.869, 3.42], [1.935, 7.738, 3.42], [-1.935, 3.869, 3.42], [0.0, 3.869, 4.788], [0.0, 7.738, 4.788], [-3.869, 3.869, 4.788], [-3.869, 7.738, 4.788], [0.0, 0.0, 4.788], [0.023, 5.804, 6.148], [-3.862, 1.928, 6.178], [-3.874, 5.802, 6.192], [-3.865, 9.677, 6.158], [-0.034, 1.935, 6.14], [-5.868, 5.8, 7.51], [-1.937, 9.672, 7.525], [-1.889, 5.811, 7.523], [1.945, 5.799, 7.527], [-1.927, 1.932, 7.556], [1.932, 3.864, 8.892], [-1.908, 3.876, 8.919], [-5.841, 3.867, 8.909], [-1.907, 7.758, 8.917], [1.965, 7.716, 8.949], [-3.866, 7.075, 10.138], [-3.886, 4.487, 10.154], [0.038, 3.957, 10.293], [0.034, 7.87, 10.306], [-3.855, 11.324, 10.326], [-3.946, 2.418, 11.827], [-3.944, 9.082, 11.908], [-0.517, 5.934, 12.005], [0.061, 1.823, 11.964], [-1.876, 3.065, 13.678], [1.756, 6.119, 13.694], [-1.806, 8.84, 13.822], [-5.457, 5.506, 13.72], [1.132, 3.86, 15.39], [1.142, 8.955, 15.696], [-2.698, 6.216, 15.529], [-2.689, 11.168, 15.39], [-0.433, 6.13, 17.243], [-4.19, 3.376, 17.062], [-4.3, 7.962, 17.154], [-0.367, 1.688, 17.441], [-1.405, 4.006, 18.97], [-1.336, 8.972, 18.832], [-5.165, 5.966, 19.024], [2.544, 7.168, 19.011], [-2.668, 6.611, 20.951], [-2.864, 10.852, 20.675], [0.969, 3.947, 20.659], [0.943, 8.991, 20.646], [-3.659, 4.264, 22.336], [-3.915, 8.81, 22.454], [-0.098, 1.937, 22.457], [0.078, 6.819, 22.316]]}, "structure_relaxed_in_r2scan": {"lattice_angstrom": [[3.869, 7.738, 0.0], [-7.738, 3.869, 0.0], [-0.065, 3.6, 39.316]], "species": ["Sb", "Sb", "Sb", "Sb", "Sb", "Sb", "Sb", "Sb", "Al", "Al", "Al", "Al", "Al", "P", "P", "P", "P", "P", "Al", "Al", "Al", "Al", "Al", "P", "P", "P", "P", "P", "Al", "Al", "Al", "Al", "Al", "P", "P", "P", "P", "P", "Al", "Al", "Al", "Al", "Al", "P", "P", "P", "P", "P", "Al", "Al", "Al", "Al", "Al", "P", "P", "P", "P", "P", "Al", "Al", "Al", "Al", "Al", "P", "P", "P", "P", "P", "Al", "Al", "Al", "Al", "Al", "P", "P", "P", "P", "P", "Al", "Al", "Al", "Al", "Al", "P", "P", "P", "P", "P", "Al", "Al", "Al", "Al", "Al", "Sb", "Sb", "Sb", "Sb", "Sb", "Sb", "Sb", "Sb", "Sb", "Sb", "Sb", "Sb", "Sb", "Sb", "Sb", "Sb", "Sb", "Sb", "Sb", "Sb", "Sb", "Sb", "Sb", "Sb", "Sb", "Sb", "Sb", "Sb"], "cartesian_positions_angstrom": [[-1.187, 0.679, -15.395], [-1.361, 5.216, -15.277], [-1.569, 9.91, -15.005], [1.872, 4.166, -13.549], [-2.027, 3.205, -13.383], [-5.821, 4.629, -13.452], [-2.036, 7.596, -13.432], [1.977, 6.993, -13.088], [-0.042, 3.842, -11.715], [-3.948, 3.937, -11.702], [-4.01, 7.799, -11.65], [-0.097, 7.73, -11.636], [-3.704, 11.577, -11.604], [-3.89, 1.965, -10.321], [-3.868, 5.843, -10.291], [0.012, 1.936, -10.279], [-0.055, 5.773, -10.286], [-3.814, 9.666, -10.213], [-1.942, 1.942, -8.937], [-5.8, 5.807, -8.905], [1.917, 5.814, -8.926], [-1.953, 5.807, -8.89], [-1.897, 9.651, -8.861], [1.925, 7.748, -7.55], [1.932, 3.88, -7.54], [-5.794, 3.873, -7.527], [-1.947, 3.861, -7.538], [-1.925, 7.724, -7.502], [0.01, 7.736, -6.152], [-3.868, 3.869, -6.155], [-3.875, 7.741, -6.159], [-0.004, 0.001, -6.17], [-0.005, 3.869, -6.168], [0.0, 9.673, -4.788], [-3.869, 5.804, -4.788], [-3.869, 9.673, -4.788], [0.0, 1.935, -4.788], [0.0, 5.804, -4.788], [1.935, 5.804, -3.42], [-1.935, 1.935, -3.42], [-1.935, 5.804, -3.42], [-1.935, 9.673, -3.42], [-5.804, 5.804, -3.42], [1.935, 7.738, -2.052], [-1.935, 3.869, -2.052], [-1.935, 7.738, -2.052], [-5.804, 3.869, -2.052], [1.935, 3.869, -2.052], [-3.869, 7.738, -0.684], [0.0, 0.0, -0.684], [0.0, 3.869, -0.684], [0.0, 7.738, -0.684], [-3.869, 3.869, -0.684], [-3.869, 9.673, 0.684], [0.0, 1.935, 0.684], [0.0, 5.804, 0.684], [-3.869, 1.935, 0.684], [-3.869, 5.804, 0.684], [-1.935, 5.804, 2.052], [-1.935, 9.673, 2.052], [-5.804, 5.804, 2.052], [1.935, 5.804, 2.052], [-1.935, 1.935, 2.052], [-1.935, 7.738, 3.42], [-5.804, 3.869, 3.42], [1.935, 3.869, 3.42], [1.935, 7.738, 3.42], [-1.935, 3.869, 3.42], [0.0, 3.869, 4.788], [0.0, 7.738, 4.788], [-3.869, 3.869, 4.788], [-3.869, 7.738, 4.788], [0.0, 0.0, 4.788], [0.028, 5.806, 6.141], [-3.863, 1.93, 6.174], [-3.874, 5.803, 6.19], [-3.865, 9.677, 6.154], [-0.035, 1.935, 6.133], [-5.875, 5.803, 7.511], [-1.939, 9.673, 7.529], [-1.881, 5.813, 7.52], [1.947, 5.802, 7.53], [-1.926, 1.935, 7.556], [1.931, 3.866, 8.885], [-1.904, 3.88, 8.9], [-5.843, 3.873, 8.896], [-1.913, 7.755, 8.904], [1.963, 7.719, 8.94], [-3.869, 7.081, 10.13], [-3.878, 4.47, 10.134], [0.03, 3.969, 10.287], [0.028, 7.865, 10.291], [-3.854, 11.349, 10.318], [-3.962, 2.412, 11.817], [-3.918, 9.09, 11.91], [-0.52, 5.95, 12.021], [0.069, 1.844, 11.98], [-1.901, 3.062, 13.659], [1.776, 6.108, 13.68], [-1.813, 8.826, 13.861], [-5.405, 5.492, 13.698], [1.151, 3.845, 15.358], [1.159, 8.953, 15.685], [-2.708, 6.248, 15.549], [-2.68, 11.216, 15.387], [-0.407, 6.106, 17.234], [-4.18, 3.341, 17.06], [-4.334, 7.985, 17.168], [-0.375, 1.655, 17.463], [-1.399, 4.06, 19.021], [-1.372, 8.921, 18.797], [-5.142, 5.997, 19.042], [2.539, 7.143, 19.018], [-2.691, 6.604, 20.961], [-2.858, 10.829, 20.676], [0.984, 3.944, 20.68], [0.896, 8.942, 20.609], [-3.672, 4.278, 22.396], [-3.889, 8.849, 22.493], [-0.061, 1.954, 22.502], [0.04, 6.802, 22.311]]}}, {"contact_face": "(0001)", "contact_strains_percent": [2.9, 1.9], "area_angstrom2": 119.8, "formula": "Al65P64Sb57", "electron_barrier_eV": 0.4, "hole_barrier_eV": 1.86, "interface_energy_J_per_m2": 0.87, "rough_electron_barriers_at_the_semiconductors_upper_and_lower_faces_from_the_field_in_its_middle_eV": [1.06, -0.27], "k_mesh": [4, 2, 1], "largest_force_eV_per_angstrom": 0.096, "relaxation_settled": true, "thickest_mixed_layer_angstrom": 0.0, "contact_atoms": 57, "contact_atoms_over_3.6_angstrom_from_the_semiconductors": 41, "structure_from_the_learned_potential": {"lattice_angstrom": [[-7.738, 0.0, 0.0], [-3.869, -15.477, 0.0], [-2.669, 1.223, 38.696]], "species": ["Sb", "Sb", "Sb", "Sb", "Sb", "Sb", "Sb", "Sb", "Al", "Sb", "Sb", "Sb", "Sb", "Sb", "Sb", "P", "P", "P", "P", "P", "P", "P", "P", "Al", "Al", "Al", "Al", "Al", "Al", "Al", "Al", "P", "P", "P", "P", "P", "P", "P", "P", "Al", "Al", "Al", "Al", "Al", "Al", "Al", "Al", "P", "P", "P", "P", "P", "P", "P", "P", "Al", "Al", "Al", "Al", "Al", "Al", "Al", "Al", "P", "P", "P", "P", "P", "P", "P", "P", "Al", "Al", "Al", "Al", "Al", "Al", "Al", "Al", "P", "P", "P", "P", "P", "P", "P", "P", "Al", "Al", "Al", "Al", "Al", "Al", "Al", "Al", "P", "P", "P", "P", "P", "P", "P", "P", "Al", "Al", "Al", "Al", "Al", "Al", "Al", "Al", "P", "P", "P", "P", "P", "P", "P", "P", "Al", "Al", "Al", "Al", "Al", "Al", "Al", "Al", "P", "P", "P", "P", "P", "P", "P", "P", "Al", "Al", "Al", "Al", "Al", "Al", "Al", "Al", "Sb", "Sb", "Sb", "Sb", "Sb", "Sb", "Sb", "Sb", "Sb", "Sb", "Sb", "Sb", "Sb", "Sb", "Sb", "Sb", "Sb", "Sb", "Sb", "Sb", "Sb", "Sb", "Sb", "Sb", "Sb", "Sb", "Sb", "Sb", "Sb", "Sb", "Sb", "Sb", "Sb", "Sb", "Sb", "Sb", "Sb", "Sb", "Sb", "Sb", "Sb", "Sb", "Sb"], "cartesian_positions_angstrom": [[-1.629, -6.189, -14.707], [-1.63, -1.749, -14.716], [-5.584, -12.887, -14.814], [-9.486, -14.978, -14.687], [-5.613, -8.492, -14.663], [-9.465, -10.578, -14.731], [-5.088, -3.953, -14.121], [-8.314, -3.881, -12.053], [-3.355, -3.89, -11.887], [-7.227, -15.464, -11.904], [-0.403, 0.011, -11.893], [-3.368, -7.77, -11.865], [-7.217, -11.583, -11.896], [-8.14, -7.775, -11.862], [-4.261, -11.556, -11.876], [-3.836, -2.024, -10.368], [-3.833, -5.726, -10.349], [-7.853, -1.974, -10.266], [-7.841, -5.779, -10.255], [-7.626, -13.532, -10.212], [-3.904, -13.514, -10.194], [-7.702, -9.698, -10.156], [-3.83, -9.656, -10.152], [-5.806, -1.941, -9.007], [-5.803, -5.791, -8.987], [-9.638, -13.548, -8.907], [-2.004, -1.953, -8.856], [-1.994, -5.802, -8.849], [-5.774, -9.59, -8.803], [-9.639, -9.742, -8.8], [-5.773, -13.529, -8.76], [-5.807, -3.858, -7.612], [-5.807, -0.028, -7.599], [-9.677, -7.756, -7.528], [-5.805, -7.654, -7.52], [-5.785, -11.559, -7.496], [-1.945, -0.02, -7.5], [-9.654, -11.667, -7.493], [-1.95, -3.875, -7.502], [-7.76, -15.481, -6.141], [-7.721, -11.608, -6.114], [-7.744, -7.728, -6.135], [-3.858, -15.484, -6.147], [-3.856, -11.61, -6.115], [-3.868, -7.732, -6.132], [-3.896, -3.869, -6.149], [-7.727, -3.869, -6.156], [-7.738, -13.542, -4.788], [-7.738, -9.673, -4.788], [-7.738, -5.804, -4.788], [-3.869, -13.542, -4.788], [-3.869, -9.673, -4.788], [-3.869, -5.804, -4.788], [-3.869, -1.935, -4.788], [-7.738, -1.935, -4.788], [-1.935, -1.935, -3.42], [-5.804, -13.542, -3.42], [-5.804, -9.673, -3.42], [-5.804, -1.935, -3.42], [-9.673, -13.542, -3.42], [-9.673, -9.673, -3.42], [-1.935, -5.804, -3.42], [-5.804, -5.804, -3.42], [-1.935, 0.0, -2.052], [-5.804, -11.608, -2.052], [-5.804, -7.738, -2.052], [-5.804, 0.0, -2.052], [-9.673, -11.608, -2.052], [-1.935, -7.738, -2.052], [-1.935, -3.869, -2.052], [-5.804, -3.869, -2.052], [-7.738, -3.869, -0.684], [-3.869, -15.477, -0.684], [-3.869, -11.608, -0.684], [-3.869, -3.869, -0.684], [-7.738, -15.477, -0.684], [-7.738, -11.608, -0.684], [-7.738, -7.738, -0.684], [-3.869, -7.738, -0.684], [-7.738, -1.935, 0.684], [-3.869, -13.542, 0.684], [-3.869, -9.673, 0.684], [-3.869, -1.935, 0.684], [-7.738, -13.542, 0.684], [-7.738, -9.673, 0.684], [-7.738, -5.804, 0.684], [-3.869, -5.804, 0.684], [-5.804, -5.804, 2.052], [-5.804, -1.935, 2.052], [-9.673, -13.542, 2.052], [-1.935, -5.804, 2.052], [-1.935, -1.935, 2.052], [-5.804, -13.542, 2.052], [-5.804, -9.673, 2.052], [-9.673, -9.673, 2.052], [-5.804, -3.869, 3.42], [-9.673, -15.477, 3.42], [-9.673, -11.608, 3.42], [-1.935, -3.869, 3.42], [-5.804, -15.477, 3.42], [-5.804, -11.608, 3.42], [-5.804, -7.738, 3.42], [-1.935, -7.738, 3.42], [-3.869, -7.738, 4.788], [-3.869, -3.869, 4.788], [-7.738, -15.477, 4.788], [-7.738, -7.738, 4.788], [-7.738, -3.869, 4.788], [-3.869, -15.477, 4.788], [-3.869, -11.608, 4.788], [-7.738, -11.608, 4.788], [-3.86, -5.806, 6.152], [-3.883, -1.933, 6.158], [-7.775, -13.542, 6.17], [-7.753, -5.805, 6.157], [-7.729, -1.934, 6.153], [-3.825, -13.542, 6.158], [-3.826, -9.674, 6.157], [-7.777, -9.674, 6.169], [-5.794, -9.665, 7.447], [-5.792, -13.552, 7.451], [-1.934, -1.99, 7.498], [-5.804, -5.747, 7.496], [-5.809, -1.867, 7.546], [-1.942, -5.872, 7.545], [-9.677, -13.533, 7.624], [-9.68, -9.686, 7.622], [-5.787, -7.721, 8.784], [-1.912, -0.019, 8.79], [-5.776, -11.607, 8.787], [-5.82, -3.797, 8.89], [-1.953, -3.942, 8.889], [-1.953, -7.752, 9.046], [-9.685, -15.467, 9.051], [-9.687, -11.609, 9.069], [-7.612, -15.47, 10.261], [-7.62, -7.75, 10.252], [-7.604, -11.606, 10.26], [-3.886, -3.83, 10.268], [-7.756, -3.913, 10.263], [-3.998, -7.699, 10.327], [-0.122, -0.044, 10.332], [-3.998, -11.606, 10.348], [-3.387, -1.92, 12.108], [-7.246, -13.539, 12.103], [-7.248, -9.676, 12.104], [-7.274, -5.828, 12.099], [-4.366, -5.719, 12.139], [-8.216, -2.029, 12.144], [-4.362, -13.576, 12.168], [-4.364, -9.637, 12.17], [-5.606, -2.747, 14.952], [-1.728, -4.979, 14.933], [-9.475, -13.802, 14.972], [-9.482, -9.403, 14.969], [-5.622, -7.212, 15.031], [-5.652, -11.6, 15.05], [-1.738, -0.506, 15.043], [-6.943, -9.399, 16.509], [-3.025, -7.174, 16.438], [-6.901, -4.957, 16.436], [-6.935, -13.792, 16.515], [-3.052, -11.604, 16.449], [-2.969, -2.761, 16.471], [-6.876, -0.548, 16.451], [-8.218, -7.168, 18.764], [-4.328, -4.972, 18.778], [-8.286, -2.766, 18.755], [-8.235, -11.621, 18.778], [-4.365, -9.374, 18.767], [-4.333, -0.566, 18.784], [-4.345, -13.82, 18.766], [-5.644, -11.603, 20.22], [-9.532, -9.374, 20.221], [-5.655, -7.166, 20.242], [-1.752, -0.563, 20.231], [-9.527, -13.839, 20.241], [-1.761, -4.956, 20.239], [-5.509, -2.77, 20.337], [-6.95, -9.374, 22.488], [-3.05, -7.205, 22.501], [-6.92, -4.928, 22.778], [-6.896, -13.83, 22.46], [-3.12, -11.61, 22.49], [-3.252, -2.755, 22.438], [-6.918, -0.573, 22.739]]}, "structure_relaxed_in_r2scan": {"lattice_angstrom": [[-7.738, 0.0, 0.0], [-3.869, -15.477, 0.0], [-2.599, 1.233, 38.569]], "species": ["Sb", "Sb", "Sb", "Sb", "Sb", "Sb", "Sb", "Sb", "Al", "Sb", "Sb", "Sb", "Sb", "Sb", "Sb", "P", "P", "P", "P", "P", "P", "P", "P", "Al", "Al", "Al", "Al", "Al", "Al", "Al", "Al", "P", "P", "P", "P", "P", "P", "P", "P", "Al", "Al", "Al", "Al", "Al", "Al", "Al", "Al", "P", "P", "P", "P", "P", "P", "P", "P", "Al", "Al", "Al", "Al", "Al", "Al", "Al", "Al", "P", "P", "P", "P", "P", "P", "P", "P", "Al", "Al", "Al", "Al", "Al", "Al", "Al", "Al", "P", "P", "P", "P", "P", "P", "P", "P", "Al", "Al", "Al", "Al", "Al", "Al", "Al", "Al", "P", "P", "P", "P", "P", "P", "P", "P", "Al", "Al", "Al", "Al", "Al", "Al", "Al", "Al", "P", "P", "P", "P", "P", "P", "P", "P", "Al", "Al", "Al", "Al", "Al", "Al", "Al", "Al", "P", "P", "P", "P", "P", "P", "P", "P", "Al", "Al", "Al", "Al", "Al", "Al", "Al", "Al", "Sb", "Sb", "Sb", "Sb", "Sb", "Sb", "Sb", "Sb", "Sb", "Sb", "Sb", "Sb", "Sb", "Sb", "Sb", "Sb", "Sb", "Sb", "Sb", "Sb", "Sb", "Sb", "Sb", "Sb", "Sb", "Sb", "Sb", "Sb", "Sb", "Sb", "Sb", "Sb", "Sb", "Sb", "Sb", "Sb", "Sb", "Sb", "Sb", "Sb", "Sb", "Sb", "Sb"], "cartesian_positions_angstrom": [[-1.631, -6.162, -14.628], [-1.634, -1.79, -14.64], [-5.593, -12.923, -14.726], [-9.515, -14.988, -14.596], [-5.634, -8.507, -14.536], [-9.485, -10.552, -14.607], [-5.115, -3.945, -14.027], [-8.319, -3.883, -12.017], [-3.349, -3.882, -11.873], [-7.253, -15.486, -11.918], [-0.427, 0.0, -11.942], [-3.378, -7.746, -11.868], [-7.202, -11.602, -11.963], [-8.134, -7.766, -11.89], [-4.251, -11.595, -11.925], [-3.824, -2.019, -10.363], [-3.816, -5.724, -10.342], [-7.839, -1.962, -10.292], [-7.829, -5.785, -10.271], [-7.644, -13.536, -10.257], [-3.921, -13.531, -10.234], [-7.696, -9.704, -10.213], [-3.825, -9.666, -10.198], [-5.802, -1.939, -9.02], [-5.796, -5.793, -8.999], [-9.653, -13.549, -8.938], [-1.983, -1.945, -8.874], [-1.974, -5.808, -8.859], [-5.774, -9.595, -8.851], [-9.631, -9.736, -8.846], [-5.791, -13.528, -8.8], [-5.807, -3.859, -7.612], [-5.806, -0.025, -7.602], [-9.671, -7.764, -7.531], [-5.8, -7.664, -7.532], [-5.787, -11.559, -7.513], [-1.943, -0.013, -7.504], [-9.655, -11.663, -7.514], [-1.945, -3.872, -7.505], [-7.76, -15.479, -6.158], [-7.723, -11.608, -6.138], [-7.739, -7.731, -6.151], [-3.857, -15.483, -6.162], [-3.857, -11.61, -6.138], [-3.864, -7.735, -6.15], [-3.893, -3.868, -6.162], [-7.726, -3.869, -6.167], [-7.738, -13.542, -4.788], [-7.738, -9.673, -4.788], [-7.738, -5.804, -4.788], [-3.869, -13.542, -4.788], [-3.869, -9.673, -4.788], [-3.869, -5.804, -4.788], [-3.869, -1.935, -4.788], [-7.738, -1.935, -4.788], [-1.935, -1.935, -3.42], [-5.804, -13.542, -3.42], [-5.804, -9.673, -3.42], [-5.804, -1.935, -3.42], [-9.673, -13.542, -3.42], [-9.673, -9.673, -3.42], [-1.935, -5.804, -3.42], [-5.804, -5.804, -3.42], [-1.935, 0.0, -2.052], [-5.804, -11.608, -2.052], [-5.804, -7.738, -2.052], [-5.804, 0.0, -2.052], [-9.673, -11.608, -2.052], [-1.935, -7.738, -2.052], [-1.935, -3.869, -2.052], [-5.804, -3.869, -2.052], [-7.738, -3.869, -0.684], [-3.869, -15.477, -0.684], [-3.869, -11.608, -0.684], [-3.869, -3.869, -0.684], [-7.738, -15.477, -0.684], [-7.738, -11.608, -0.684], [-7.738, -7.738, -0.684], [-3.869, -7.738, -0.684], [-7.738, -1.935, 0.684], [-3.869, -13.542, 0.684], [-3.869, -9.673, 0.684], [-3.869, -1.935, 0.684], [-7.738, -13.542, 0.684], [-7.738, -9.673, 0.684], [-7.738, -5.804, 0.684], [-3.869, -5.804, 0.684], [-5.804, -5.804, 2.052], [-5.804, -1.935, 2.052], [-9.673, -13.542, 2.052], [-1.935, -5.804, 2.052], [-1.935, -1.935, 2.052], [-5.804, -13.542, 2.052], [-5.804, -9.673, 2.052], [-9.673, -9.673, 2.052], [-5.804, -3.869, 3.42], [-9.673, -15.477, 3.42], [-9.673, -11.608, 3.42], [-1.935, -3.869, 3.42], [-5.804, -15.477, 3.42], [-5.804, -11.608, 3.42], [-5.804, -7.738, 3.42], [-1.935, -7.738, 3.42], [-3.869, -7.738, 4.788], [-3.869, -3.869, 4.788], [-7.738, -15.477, 4.788], [-7.738, -7.738, 4.788], [-7.738, -3.869, 4.788], [-3.869, -15.477, 4.788], [-3.869, -11.608, 4.788], [-7.738, -11.608, 4.788], [-3.864, -5.805, 6.15], [-3.883, -1.932, 6.154], [-7.776, -13.542, 6.161], [-7.754, -5.806, 6.149], [-7.733, -1.933, 6.144], [-3.828, -13.542, 6.146], [-3.824, -9.673, 6.149], [-7.772, -9.673, 6.157], [-5.792, -9.661, 7.453], [-5.792, -13.555, 7.454], [-1.934, -1.992, 7.509], [-5.811, -5.746, 7.51], [-5.815, -1.871, 7.549], [-1.94, -5.867, 7.552], [-9.682, -13.534, 7.619], [-9.672, -9.681, 7.62], [-5.789, -7.721, 8.779], [-1.916, -0.018, 8.781], [-5.772, -11.608, 8.767], [-5.835, -3.797, 8.885], [-1.944, -3.938, 8.888], [-1.934, -7.753, 9.03], [-9.702, -15.462, 9.028], [-9.679, -11.608, 9.039], [-7.632, -15.466, 10.229], [-7.608, -7.773, 10.268], [-7.602, -11.636, 10.236], [-3.892, -3.837, 10.239], [-7.76, -3.902, 10.29], [-3.984, -7.701, 10.293], [-0.134, -0.016, 10.332], [-3.987, -11.585, 10.313], [-3.423, -1.92, 12.085], [-7.21, -13.558, 12.106], [-7.231, -9.724, 12.1], [-7.236, -5.829, 12.089], [-4.38, -5.724, 12.114], [-8.303, -2.0, 12.124], [-4.372, -13.53, 12.149], [-4.395, -9.628, 12.148], [-5.636, -2.757, 14.981], [-1.765, -4.972, 14.957], [-9.516, -13.807, 15.024], [-9.509, -9.397, 15.026], [-5.647, -7.215, 15.034], [-5.674, -11.606, 15.059], [-1.775, -0.519, 15.034], [-6.952, -9.397, 16.548], [-3.05, -7.169, 16.481], [-6.942, -4.952, 16.467], [-6.96, -13.798, 16.549], [-3.081, -11.602, 16.503], [-3.051, -2.773, 16.476], [-6.933, -0.551, 16.492], [-8.222, -7.177, 18.774], [-4.33, -4.952, 18.811], [-8.154, -2.782, 18.825], [-8.233, -11.628, 18.775], [-4.365, -9.363, 18.784], [-4.349, -0.567, 18.8], [-4.344, -13.832, 18.778], [-5.623, -11.6, 20.229], [-9.507, -9.375, 20.241], [-5.65, -7.17, 20.261], [-1.762, -0.577, 20.232], [-9.51, -13.828, 20.256], [-1.754, -4.941, 20.252], [-5.505, -2.766, 20.396], [-6.905, -9.357, 22.46], [-3.009, -7.196, 22.47], [-6.9, -4.906, 22.768], [-6.85, -13.876, 22.396], [-3.11, -11.588, 22.474], [-2.998, -2.756, 22.482], [-6.887, -0.583, 22.706]]}}, {"contact_face": "(10-11)", "contact_strains_percent": [4.4, -2.4], "area_angstrom2": 89.8, "formula": "Al53P48Sb41", "electron_barrier_eV": 0.7, "hole_barrier_eV": 1.56, "interface_energy_J_per_m2": 0.93, "rough_electron_barriers_at_the_semiconductors_upper_and_lower_faces_from_the_field_in_its_middle_eV": [0.53, 0.86], "k_mesh": [4, 2, 1], "largest_force_eV_per_angstrom": 0.095, "relaxation_settled": true, "thickest_mixed_layer_angstrom": 0.0, "contact_atoms": 41, "contact_atoms_over_3.6_angstrom_from_the_semiconductors": 29, "structure_from_the_learned_potential": {"lattice_angstrom": [[-7.738, 0.0, 0.0], [-3.869, -11.608, 0.0], [-1.293, 1.173, 38.035]], "species": ["Sb", "Sb", "Sb", "Sb", "Sb", "Sb", "Sb", "Sb", "Sb", "Sb", "Al", "Al", "Al", "Al", "Al", "Al", "P", "P", "P", "P", "P", "P", "Al", "Al", "Al", "Al", "Al", "Al", "P", "P", "P", "P", "P", "P", "Al", "Al", "Al", "Al", "Al", "Al", "P", "P", "P", "P", "P", "P", "Al", "Al", "Al", "Al", "Al", "Al", "P", "P", "P", "P", "P", "P", "Al", "Al", "Al", "Al", "Al", "Al", "P", "P", "P", "P", "P", "P", "Al", "Al", "Al", "Al", "Al", "Al", "P", "P", "P", "P", "P", "P", "Al", "Al", "Al", "Al", "Al", "Al", "P", "P", "P", "P", "P", "P", "Al", "Al", "Al", "Al", "Al", "Al", "P", "P", "P", "P", "P", "P", "Al", "Al", "Sb", "Al", "Al", "Al", "Sb", "Sb", "Sb", "Sb", "Sb", "Sb", "Sb", "Sb", "Sb", "Sb", "Sb", "Sb", "Sb", "Sb", "Sb", "Sb", "Sb", "Sb", "Sb", "Sb", "Sb", "Sb", "Sb", "Sb", "Sb", "Sb", "Sb", "Sb", "Sb", "Sb"], "cartesian_positions_angstrom": [[-6.478, -8.224, -15.528], [-2.377, -5.785, -15.254], [-2.597, -1.178, -15.189], [-10.253, -10.366, -15.229], [-5.805, -3.929, -13.578], [-9.558, -8.059, -13.499], [-5.746, -10.825, -13.316], [-1.907, -3.63, -13.429], [-5.75, -0.765, -13.289], [-5.71, -6.861, -13.202], [-7.69, -11.562, -11.671], [-3.913, -3.866, -11.686], [-7.717, -0.081, -11.672], [-7.654, -3.895, -11.662], [-3.748, -7.769, -11.681], [-7.666, -7.718, -11.639], [-3.849, -1.926, -10.299], [-3.851, -9.701, -10.308], [-3.826, -5.81, -10.299], [-7.744, -9.648, -10.262], [-7.777, -1.977, -10.262], [-7.781, -5.798, -10.254], [-5.801, -1.925, -8.921], [-5.793, -5.813, -8.923], [-5.787, -9.68, -8.904], [-9.679, -9.65, -8.884], [-1.952, -1.957, -8.873], [-1.946, -5.784, -8.854], [-5.798, -3.87, -7.554], [-5.798, -7.741, -7.542], [-9.673, -11.604, -7.54], [-1.933, -0.002, -7.533], [-9.678, -7.731, -7.512], [-1.942, -3.865, -7.49], [-7.733, -7.738, -6.155], [-7.726, -3.869, -6.154], [-3.874, -7.738, -6.148], [-3.883, -3.869, -6.146], [-3.869, 0.001, -6.157], [0.002, 0.0, -6.156], [-7.738, -5.804, -4.788], [-7.738, -1.935, -4.788], [-3.869, -5.804, -4.788], [-3.869, -1.935, -4.788], [-7.738, -9.673, -4.788], [-3.869, -9.673, -4.788], [-5.804, -9.673, -3.42], [-5.804, -5.804, -3.42], [-9.673, -9.673, -3.42], [-1.935, -5.804, -3.42], [-1.935, -1.935, -3.42], [-5.804, -1.935, -3.42], [-5.804, -7.738, -2.052], [-5.804, -3.869, -2.052], [-9.673, -7.738, -2.052], [-1.935, -3.869, -2.052], [-1.935, 0.0, -2.052], [-5.804, 0.0, -2.052], [-3.869, -11.608, -0.684], [-3.869, -7.738, -0.684], [-7.738, -11.608, -0.684], [-7.738, -7.738, -0.684], [-7.738, -3.869, -0.684], [-3.869, -3.869, -0.684], [-3.869, -9.673, 0.684], [-3.869, -5.804, 0.684], [-7.738, -9.673, 0.684], [-7.738, -5.804, 0.684], [-7.738, -1.935, 0.684], [-3.869, -1.935, 0.684], [-5.804, -1.935, 2.052], [-9.673, -9.673, 2.052], [-1.935, -1.935, 2.052], [-5.804, -9.673, 2.052], [-5.804, -5.804, 2.052], [-1.935, -5.804, 2.052], [-9.673, -11.608, 3.42], [-9.673, -7.738, 3.42], [-5.804, -11.608, 3.42], [-5.804, -7.738, 3.42], [-5.804, -3.869, 3.42], [-1.935, -3.869, 3.42], [-3.869, -3.869, 4.788], [-7.738, -11.608, 4.788], [-7.738, -3.869, 4.788], [-3.869, -11.608, 4.788], [-3.869, -7.738, 4.788], [-7.738, -7.738, 4.788], [-3.874, -1.936, 6.197], [-7.75, -9.673, 6.173], [-7.754, -1.94, 6.134], [-3.864, -9.681, 6.15], [-3.861, -5.801, 6.184], [-7.721, -5.792, 6.164], [-5.792, -9.744, 7.495], [-1.901, -1.93, 7.544], [-5.8, -5.784, 7.548], [-9.693, -9.728, 7.529], [-9.648, -5.74, 7.527], [-5.86, -1.969, 7.522], [-5.789, -7.803, 8.841], [-1.964, 0.01, 8.945], [-9.55, -7.73, 8.834], [-1.922, -3.837, 8.973], [-5.823, -3.875, 8.971], [-9.766, -11.652, 8.914], [-3.934, -0.609, 10.172], [-3.887, -3.198, 10.215], [-3.798, -7.267, 10.372], [-3.936, -11.541, 10.355], [-7.737, -3.951, 10.381], [-7.652, -7.977, 10.302], [-8.135, -10.119, 11.818], [-7.869, -6.013, 12.055], [-3.33, -9.491, 12.139], [-7.883, -1.904, 12.204], [-3.667, -4.559, 12.508], [-10.168, -6.971, 14.073], [-6.409, -9.321, 14.059], [-10.408, -11.872, 14.234], [-2.412, -2.506, 13.992], [-6.14, -4.784, 14.011], [-8.928, -4.553, 15.742], [-5.24, -2.238, 15.942], [-5.147, -11.447, 15.777], [-8.803, -9.09, 15.729], [-4.926, -6.862, 15.731], [-3.98, -9.494, 17.58], [-7.76, -7.097, 17.52], [-3.743, -4.862, 17.492], [-7.655, -2.558, 17.518], [-4.111, -0.125, 17.606], [-6.238, -4.553, 19.241], [-2.777, -2.061, 19.42], [-10.343, -11.573, 19.318], [-6.304, -9.268, 19.339], [-2.374, -6.85, 19.272], [-9.243, -9.532, 21.086], [-5.352, -7.053, 20.963], [-8.991, -4.83, 21.034], [-5.207, -2.48, 20.932], [-1.59, 0.013, 21.12]]}, "structure_relaxed_in_r2scan": {"lattice_angstrom": [[-7.738, 0.0, 0.0], [-3.869, -11.608, 0.0], [-1.343, 1.115, 37.985]], "species": ["Sb", "Sb", "Sb", "Sb", "Sb", "Sb", "Sb", "Sb", "Sb", "Sb", "Al", "Al", "Al", "Al", "Al", "Al", "P", "P", "P", "P", "P", "P", "Al", "Al", "Al", "Al", "Al", "Al", "P", "P", "P", "P", "P", "P", "Al", "Al", "Al", "Al", "Al", "Al", "P", "P", "P", "P", "P", "P", "Al", "Al", "Al", "Al", "Al", "Al", "P", "P", "P", "P", "P", "P", "Al", "Al", "Al", "Al", "Al", "Al", "P", "P", "P", "P", "P", "P", "Al", "Al", "Al", "Al", "Al", "Al", "P", "P", "P", "P", "P", "P", "Al", "Al", "Al", "Al", "Al", "Al", "P", "P", "P", "P", "P", "P", "Al", "Al", "Al", "Al", "Al", "Al", "P", "P", "P", "P", "P", "P", "Al", "Al", "Sb", "Al", "Al", "Al", "Sb", "Sb", "Sb", "Sb", "Sb", "Sb", "Sb", "Sb", "Sb", "Sb", "Sb", "Sb", "Sb", "Sb", "Sb", "Sb", "Sb", "Sb", "Sb", "Sb", "Sb", "Sb", "Sb", "Sb", "Sb", "Sb", "Sb", "Sb", "Sb", "Sb"], "cartesian_positions_angstrom": [[-6.499, -8.185, -15.538], [-2.352, -5.777, -15.251], [-2.625, -1.179, -15.176], [-10.298, -10.308, -15.19], [-5.808, -3.95, -13.558], [-9.567, -8.069, -13.478], [-5.767, -10.802, -13.315], [-1.886, -3.613, -13.442], [-5.786, -0.781, -13.305], [-5.711, -6.863, -13.191], [-7.715, -11.557, -11.677], [-3.897, -3.87, -11.726], [-7.744, -0.072, -11.669], [-7.647, -3.891, -11.679], [-3.764, -7.774, -11.666], [-7.652, -7.736, -11.624], [-3.849, -1.931, -10.32], [-3.856, -9.706, -10.296], [-3.818, -5.804, -10.307], [-7.748, -9.659, -10.248], [-7.774, -1.978, -10.266], [-7.786, -5.799, -10.265], [-5.797, -1.929, -8.944], [-5.791, -5.815, -8.947], [-5.792, -9.687, -8.908], [-9.683, -9.652, -8.887], [-1.955, -1.958, -8.898], [-1.945, -5.785, -8.869], [-5.798, -3.873, -7.564], [-5.798, -7.739, -7.548], [-9.672, -11.61, -7.546], [-1.934, -0.01, -7.535], [-9.679, -7.728, -7.514], [-1.942, -3.864, -7.5], [-7.732, -7.738, -6.166], [-7.726, -3.869, -6.168], [-3.876, -7.737, -6.158], [-3.884, -3.87, -6.16], [-3.871, -0.0, -6.167], [0.002, -0.003, -6.167], [-7.738, -5.804, -4.788], [-7.738, -1.935, -4.788], [-3.869, -5.804, -4.788], [-3.869, -1.935, -4.788], [-7.738, -9.673, -4.788], [-3.869, -9.673, -4.788], [-5.804, -9.673, -3.42], [-5.804, -5.804, -3.42], [-9.673, -9.673, -3.42], [-1.935, -5.804, -3.42], [-1.935, -1.935, -3.42], [-5.804, -1.935, -3.42], [-5.804, -7.738, -2.052], [-5.804, -3.869, -2.052], [-9.673, -7.738, -2.052], [-1.935, -3.869, -2.052], [-1.935, 0.0, -2.052], [-5.804, 0.0, -2.052], [-3.869, -11.608, -0.684], [-3.869, -7.738, -0.684], [-7.738, -11.608, -0.684], [-7.738, -7.738, -0.684], [-7.738, -3.869, -0.684], [-3.869, -3.869, -0.684], [-3.869, -9.673, 0.684], [-3.869, -5.804, 0.684], [-7.738, -9.673, 0.684], [-7.738, -5.804, 0.684], [-7.738, -1.935, 0.684], [-3.869, -1.935, 0.684], [-5.804, -1.935, 2.052], [-9.673, -9.673, 2.052], [-1.935, -1.935, 2.052], [-5.804, -9.673, 2.052], [-5.804, -5.804, 2.052], [-1.935, -5.804, 2.052], [-9.673, -11.608, 3.42], [-9.673, -7.738, 3.42], [-5.804, -11.608, 3.42], [-5.804, -7.738, 3.42], [-5.804, -3.869, 3.42], [-1.935, -3.869, 3.42], [-3.869, -3.869, 4.788], [-7.738, -11.608, 4.788], [-7.738, -3.869, 4.788], [-3.869, -11.608, 4.788], [-3.869, -7.738, 4.788], [-7.738, -7.738, 4.788], [-3.86, -1.934, 6.186], [-7.742, -9.675, 6.164], [-7.746, -1.937, 6.129], [-3.858, -9.677, 6.153], [-3.85, -5.8, 6.187], [-7.712, -5.793, 6.161], [-5.791, -9.734, 7.504], [-1.89, -1.923, 7.549], [-5.792, -5.775, 7.555], [-9.677, -9.717, 7.537], [-9.631, -5.733, 7.542], [-5.843, -1.962, 7.514], [-5.788, -7.79, 8.843], [-1.947, 0.016, 8.943], [-9.539, -7.721, 8.847], [-1.89, -3.82, 8.964], [-5.786, -3.858, 8.954], [-9.742, -11.649, 8.893], [-3.924, -0.608, 10.156], [-3.85, -3.212, 10.206], [-3.79, -7.26, 10.366], [-3.9, -11.552, 10.335], [-7.692, -3.898, 10.362], [-7.638, -7.913, 10.316], [-8.118, -10.1, 11.817], [-7.898, -5.931, 12.036], [-3.241, -9.511, 12.145], [-7.886, -1.864, 12.231], [-3.628, -4.557, 12.526], [-10.206, -7.02, 14.072], [-6.467, -9.338, 14.113], [-10.426, -11.842, 14.257], [-2.466, -2.504, 14.046], [-6.141, -4.79, 13.991], [-8.911, -4.506, 15.733], [-5.267, -2.226, 15.975], [-5.174, -11.499, 15.791], [-8.838, -9.087, 15.794], [-4.938, -6.871, 15.694], [-4.005, -9.531, 17.605], [-7.735, -7.152, 17.612], [-3.737, -4.875, 17.46], [-7.772, -2.554, 17.559], [-4.158, -0.087, 17.613], [-6.246, -4.57, 19.148], [-2.842, -2.074, 19.389], [-10.402, -11.562, 19.325], [-6.355, -9.347, 19.352], [-2.39, -6.886, 19.271], [-9.297, -9.526, 21.092], [-5.419, -7.064, 20.923], [-9.016, -4.804, 21.042], [-5.289, -2.537, 20.921], [-1.594, -0.147, 21.163]]}}, {"contact_face": "(10-11)", "contact_strains_percent": [1.3, -2.2], "area_angstrom2": 104.8, "formula": "Al56P55Sb46", "electron_barrier_eV": 0.59, "hole_barrier_eV": 1.67, "interface_energy_J_per_m2": 1.01, "rough_electron_barriers_at_the_semiconductors_upper_and_lower_faces_from_the_field_in_its_middle_eV": [0.74, 0.43], "k_mesh": [4, 2, 1], "largest_force_eV_per_angstrom": 0.082, "relaxation_settled": true, "thickest_mixed_layer_angstrom": 0.0, "contact_atoms": 46, "contact_atoms_over_3.6_angstrom_from_the_semiconductors": 31, "structure_from_the_learned_potential": {"lattice_angstrom": [[3.869, 7.738, 0.0], [-11.608, 3.869, 0.0], [-3.57, -2.026, 35.911]], "species": ["Sb", "Sb", "Sb", "Sb", "Sb", "Sb", "Sb", "Sb", "Sb", "Sb", "P", "P", "P", "P", "P", "P", "Al", "Al", "Al", "Al", "Al", "Al", "Al", "P", "P", "P", "P", "P", "P", "P", "Al", "Al", "Al", "Al", "Al", "Al", "Al", "P", "P", "P", "P", "P", "P", "P", "Al", "Al", "Al", "Al", "Al", "Al", "Al", "P", "P", "P", "P", "P", "P", "P", "Al", "Al", "Al", "Al", "Al", "Al", "Al", "P", "P", "P", "P", "P", "P", "P", "Al", "Al", "Al", "Al", "Al", "Al", "Al", "P", "P", "P", "P", "P", "P", "P", "Al", "Al", "Al", "Al", "Al", "Al", "Al", "P", "P", "P", "P", "P", "P", "P", "Al", "Al", "Al", "Al", "Al", "Al", "Al", "P", "P", "P", "P", "P", "P", "P", "Al", "Al", "Al", "Al", "Al", "Al", "Al", "Sb", "Sb", "Sb", "Sb", "Sb", "Sb", "Sb", "Sb", "Sb", "Sb", "Sb", "Sb", "Sb", "Sb", "Sb", "Sb", "Sb", "Sb", "Sb", "Sb", "Sb", "Sb", "Sb", "Sb", "Sb", "Sb", "Sb", "Sb", "Sb", "Sb", "Sb", "Sb", "Sb", "Sb", "Sb", "Sb"], "cartesian_positions_angstrom": [[-9.304, 4.391, -13.52], [1.608, 8.207, -13.378], [-3.252, 3.607, -12.266], [-4.246, 7.881, -12.315], [-7.18, 7.686, -12.58], [-0.25, 3.77, -12.146], [-11.569, 3.706, -11.723], [-0.621, 7.591, -11.685], [-7.11, 3.841, -11.77], [-3.826, 5.763, -10.464], [-3.945, 9.62, -10.287], [-3.877, 1.919, -10.277], [0.062, 5.662, -10.185], [-7.728, 5.94, -10.439], [-0.054, 1.948, -10.27], [-7.727, 9.465, -10.195], [-1.971, 9.669, -8.92], [-9.642, 5.85, -8.992], [1.997, 5.798, -8.851], [-1.973, 1.892, -8.862], [-5.844, 9.71, -8.854], [-1.805, 5.798, -8.794], [-5.942, 5.826, -8.892], [-1.955, 3.836, -7.512], [-9.66, 3.936, -7.57], [-1.907, 7.765, -7.516], [-5.85, 3.872, -7.56], [-9.666, 7.716, -7.538], [1.944, 7.725, -7.505], [-5.789, 7.749, -7.529], [0.023, 0.01, -6.144], [0.003, 3.856, -6.141], [-7.753, 3.873, -6.142], [-7.731, 7.736, -6.14], [0.012, 7.745, -6.123], [-3.904, 3.868, -6.146], [-3.86, 7.738, -6.139], [0.0, 1.935, -4.788], [0.0, 5.804, -4.788], [-7.738, 5.804, -4.788], [-7.738, 9.673, -4.788], [-3.869, 1.935, -4.788], [-3.869, 5.804, -4.788], [-3.869, 9.673, -4.788], [-5.804, 9.673, -3.42], [-9.673, 5.804, -3.42], [-1.935, 9.673, -3.42], [-5.804, 5.804, -3.42], [1.935, 5.804, -3.42], [-1.935, 1.935, -3.42], [-1.935, 5.804, -3.42], [-9.673, 3.869, -2.052], [1.935, 3.869, -2.052], [-5.804, 3.869, -2.052], [-5.804, 7.738, -2.052], [1.935, 7.738, -2.052], [-1.935, 3.869, -2.052], [-1.935, 7.738, -2.052], [-3.869, 7.738, -0.684], [-7.738, 3.869, -0.684], [0.0, 7.738, -0.684], [-3.869, 3.869, -0.684], [-7.738, 7.738, -0.684], [0.0, 0.0, -0.684], [0.0, 3.869, -0.684], [-3.869, 9.673, 0.684], [-7.738, 5.804, 0.684], [-3.869, 1.935, 0.684], [-3.869, 5.804, 0.684], [-7.738, 9.673, 0.684], [0.0, 1.935, 0.684], [0.0, 5.804, 0.684], [-1.935, 5.804, 2.052], [-5.804, 1.935, 2.052], [1.935, 5.804, 2.052], [-1.935, 1.935, 2.052], [-5.804, 5.804, 2.052], [-5.804, 9.673, 2.052], [-9.673, 5.804, 2.052], [-1.935, 7.738, 3.42], [-5.804, 3.869, 3.42], [1.935, 7.738, 3.42], [-1.935, 3.869, 3.42], [-5.804, 7.738, 3.42], [-9.673, 3.869, 3.42], [1.935, 3.869, 3.42], [0.0, 3.869, 4.788], [0.0, 7.738, 4.788], [-7.738, 7.738, 4.788], [0.0, 0.0, 4.788], [-3.869, 3.869, 4.788], [-3.869, 7.738, 4.788], [-7.738, 3.869, 4.788], [0.004, 5.812, 6.177], [-3.87, 1.922, 6.145], [-7.727, 9.68, 6.169], [-0.012, 1.926, 6.162], [-3.872, 5.808, 6.178], [-3.863, 9.678, 6.151], [-7.746, 5.801, 6.174], [-1.954, 1.899, 7.512], [-1.928, 9.659, 7.501], [-9.692, 5.788, 7.525], [1.949, 5.817, 7.532], [-5.78, 9.686, 7.524], [-1.934, 5.808, 7.544], [-5.812, 5.816, 7.543], [1.897, 3.863, 8.89], [-1.948, 3.819, 8.885], [-5.746, 3.834, 8.893], [-5.836, 7.778, 8.916], [-1.963, 7.766, 8.928], [-9.634, 3.868, 8.947], [1.972, 7.738, 8.964], [-0.029, 3.91, 10.264], [-0.007, 7.731, 10.284], [-7.646, 3.99, 10.269], [-7.812, 7.861, 10.279], [-3.837, 4.021, 10.302], [-3.919, 7.713, 10.321], [-7.672, 11.641, 10.368], [-0.901, 5.812, 11.852], [-6.91, 5.964, 11.86], [-3.69, 1.962, 12.046], [-8.521, 9.739, 12.051], [-4.203, 9.759, 12.026], [0.612, 2.023, 12.104], [-3.878, 5.841, 12.216], [-2.051, 9.078, 13.779], [-8.676, 5.136, 13.865], [-1.501, 1.312, 13.842], [-6.5, 9.009, 13.854], [0.693, 5.177, 14.029], [0.266, 7.463, 15.832], [-8.597, 7.382, 15.661], [-4.186, 7.416, 15.762], [-1.519, 3.661, 15.652], [-10.708, 3.491, 15.747], [-6.15, 3.607, 15.59], [-4.458, 10.13, 17.211], [-2.009, 6.434, 17.344], [2.539, 6.431, 17.413], [-6.441, 6.421, 17.354], [-3.929, 2.628, 17.24], [0.607, 2.634, 17.306], [0.306, 4.892, 19.329], [-8.414, 4.699, 19.232], [-4.126, 4.875, 19.376], [-1.372, 0.97, 19.206], [-6.651, 8.629, 19.256], [-2.171, 8.8, 19.297], [-4.4, 7.568, 20.806], [-1.91, 3.77, 20.95], [-9.057, 7.642, 20.846], [-6.331, 3.683, 20.896], [0.156, 7.798, 20.802], [-10.729, 3.871, 20.858]]}, "structure_relaxed_in_r2scan": {"lattice_angstrom": [[3.869, 7.738, 0.0], [-11.608, 3.869, 0.0], [-3.846, -1.845, 35.937]], "species": ["Sb", "Sb", "Sb", "Sb", "Sb", "Sb", "Sb", "Sb", "Sb", "Sb", "P", "P", "P", "P", "P", "P", "Al", "Al", "Al", "Al", "Al", "Al", "Al", "P", "P", "P", "P", "P", "P", "P", "Al", "Al", "Al", "Al", "Al", "Al", "Al", "P", "P", "P", "P", "P", "P", "P", "Al", "Al", "Al", "Al", "Al", "Al", "Al", "P", "P", "P", "P", "P", "P", "P", "Al", "Al", "Al", "Al", "Al", "Al", "Al", "P", "P", "P", "P", "P", "P", "P", "Al", "Al", "Al", "Al", "Al", "Al", "Al", "P", "P", "P", "P", "P", "P", "P", "Al", "Al", "Al", "Al", "Al", "Al", "Al", "P", "P", "P", "P", "P", "P", "P", "Al", "Al", "Al", "Al", "Al", "Al", "Al", "P", "P", "P", "P", "P", "P", "P", "Al", "Al", "Al", "Al", "Al", "Al", "Al", "Sb", "Sb", "Sb", "Sb", "Sb", "Sb", "Sb", "Sb", "Sb", "Sb", "Sb", "Sb", "Sb", "Sb", "Sb", "Sb", "Sb", "Sb", "Sb", "Sb", "Sb", "Sb", "Sb", "Sb", "Sb", "Sb", "Sb", "Sb", "Sb", "Sb", "Sb", "Sb", "Sb", "Sb", "Sb", "Sb"], "cartesian_positions_angstrom": [[-9.178, 4.376, -13.578], [1.794, 8.066, -13.422], [-3.238, 3.612, -12.319], [-3.957, 7.906, -12.266], [-6.859, 8.017, -13.139], [-0.199, 3.734, -12.214], [-11.465, 3.675, -11.672], [-0.558, 7.581, -11.691], [-7.114, 3.924, -11.666], [-3.869, 5.726, -10.471], [-3.957, 9.627, -10.287], [-3.866, 1.93, -10.322], [0.059, 5.664, -10.178], [-7.788, 6.011, -10.418], [-0.038, 1.959, -10.296], [-7.776, 9.391, -10.237], [-1.968, 9.668, -8.945], [-9.629, 5.817, -8.981], [1.993, 5.812, -8.852], [-1.958, 1.905, -8.902], [-5.905, 9.68, -8.889], [-1.806, 5.807, -8.811], [-6.039, 5.816, -8.898], [-1.958, 3.839, -7.519], [-9.681, 3.898, -7.562], [-1.924, 7.77, -7.516], [-5.84, 3.862, -7.558], [-9.681, 7.713, -7.534], [1.938, 7.748, -7.506], [-5.801, 7.738, -7.528], [0.014, 0.008, -6.156], [-0.002, 3.857, -6.156], [-7.76, 3.867, -6.163], [-7.747, 7.736, -6.157], [0.004, 7.746, -6.142], [-3.901, 3.867, -6.161], [-3.874, 7.739, -6.152], [0.0, 1.935, -4.788], [0.0, 5.804, -4.788], [-7.738, 5.804, -4.788], [-7.738, 9.673, -4.788], [-3.869, 1.935, -4.788], [-3.869, 5.804, -4.788], [-3.869, 9.673, -4.788], [-5.804, 9.673, -3.42], [-9.673, 5.804, -3.42], [-1.935, 9.673, -3.42], [-5.804, 5.804, -3.42], [1.935, 5.804, -3.42], [-1.935, 1.935, -3.42], [-1.935, 5.804, -3.42], [-9.673, 3.869, -2.052], [1.935, 3.869, -2.052], [-5.804, 3.869, -2.052], [-5.804, 7.738, -2.052], [1.935, 7.738, -2.052], [-1.935, 3.869, -2.052], [-1.935, 7.738, -2.052], [-3.869, 7.738, -0.684], [-7.738, 3.869, -0.684], [0.0, 7.738, -0.684], [-3.869, 3.869, -0.684], [-7.738, 7.738, -0.684], [0.0, 0.0, -0.684], [0.0, 3.869, -0.684], [-3.869, 9.673, 0.684], [-7.738, 5.804, 0.684], [-3.869, 1.935, 0.684], [-3.869, 5.804, 0.684], [-7.738, 9.673, 0.684], [0.0, 1.935, 0.684], [0.0, 5.804, 0.684], [-1.935, 5.804, 2.052], [-5.804, 1.935, 2.052], [1.935, 5.804, 2.052], [-1.935, 1.935, 2.052], [-5.804, 5.804, 2.052], [-5.804, 9.673, 2.052], [-9.673, 5.804, 2.052], [-1.935, 7.738, 3.42], [-5.804, 3.869, 3.42], [1.935, 7.738, 3.42], [-1.935, 3.869, 3.42], [-5.804, 7.738, 3.42], [-9.673, 3.869, 3.42], [1.935, 3.869, 3.42], [0.0, 3.869, 4.788], [0.0, 7.738, 4.788], [-7.738, 7.738, 4.788], [0.0, 0.0, 4.788], [-3.869, 3.869, 4.788], [-3.869, 7.738, 4.788], [-7.738, 3.869, 4.788], [0.017, 5.81, 6.171], [-3.849, 1.921, 6.141], [-7.713, 9.679, 6.161], [0.004, 1.924, 6.153], [-3.849, 5.807, 6.17], [-3.845, 9.674, 6.146], [-7.727, 5.799, 6.165], [-1.93, 1.885, 7.519], [-1.904, 9.647, 7.504], [-9.674, 5.777, 7.522], [1.966, 5.816, 7.534], [-5.762, 9.683, 7.524], [-1.912, 5.801, 7.557], [-5.788, 5.815, 7.541], [1.931, 3.854, 8.864], [-1.9, 3.802, 8.883], [-5.7, 3.832, 8.864], [-5.815, 7.771, 8.898], [-1.926, 7.758, 8.928], [-9.596, 3.863, 8.93], [2.009, 7.729, 8.965], [0.028, 3.918, 10.262], [0.033, 7.697, 10.3], [-7.592, 3.963, 10.244], [-7.783, 7.85, 10.274], [-3.798, 3.997, 10.283], [-3.894, 7.753, 10.307], [-7.622, 11.553, 10.372], [-0.896, 5.776, 11.868], [-6.887, 5.94, 11.851], [-3.668, 1.94, 12.057], [-8.589, 9.7, 12.022], [-4.241, 9.783, 12.001], [0.623, 1.972, 12.08], [-3.853, 5.833, 12.157], [-2.093, 9.082, 13.736], [-8.746, 5.088, 13.819], [-1.522, 1.296, 13.868], [-6.647, 8.913, 13.923], [0.556, 5.062, 14.16], [0.275, 7.417, 15.8], [-8.644, 7.385, 15.596], [-4.168, 7.444, 15.728], [-1.625, 3.662, 15.631], [-10.734, 3.423, 15.737], [-6.107, 3.57, 15.592], [-4.506, 10.117, 17.242], [-2.102, 6.565, 17.399], [2.455, 6.413, 17.447], [-6.498, 6.417, 17.333], [-4.082, 2.627, 17.361], [0.429, 2.674, 17.412], [0.144, 4.937, 19.289], [-8.405, 4.782, 19.164], [-4.145, 4.945, 19.306], [-1.451, 1.018, 19.16], [-6.538, 8.653, 19.162], [-2.27, 8.931, 19.375], [-4.519, 7.666, 20.875], [-2.028, 3.79, 20.982], [-9.215, 7.792, 20.812], [-6.409, 3.88, 20.905], [-0.018, 7.944, 20.984], [-10.835, 4.003, 20.844]]}}], "notes_on_the_results": {"notes": ["at electron barriers under 0.04 eV the Fermi level is inside r²SCAN's own conduction band, whose electrons may hold the barrier up", "the search could add or remove atoms at the chemical potentials given, as if from a reservoir, and the interface energy includes what that gained; had the two crystals been their only source, with pure elements left over, the same cells would give 1.13 J/m², or less if those elements reacted in turn"]}, "run_times": ["structure search with the learned potential PET-MAD, 7 runs (121 to 186 atoms): 438 to 791 s each on 16 vCPUs (AMD EPYC, Intel Xeon).", "r²SCAN relaxation in our DFT code, 4 runs (121 to 186 atoms): 127 to 403 s each on 16 vCPUs (Intel Xeon).", "r²SCAN single point in our DFT code (121 atoms): 940 s on 16 vCPUs (Intel Xeon).", "r²SCAN single point in our DFT code, 3 runs (142 to 186 atoms): 129 to 434 s each on 16 vCPUs (AMD EPYC)."]}